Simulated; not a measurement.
{"formula": "Sr3MgRh3", "space_group": "Cmcm", "property": "optical response and colour of a metal", "method": {"name": "r²SCAN", "program": "dft", "known_error": "In our tests on 21 metals, its reflectance near 633 nm missed the measured one by 4 percentage points in the median, but by 19 to 28 in copper, TiN and AuAl₂, and in an earlier test by 38 in VN."}, "notes": ["The spectrum is that of independent particles, without local fields or spin–orbit coupling. The free electrons' damping isn't calculated, but taken as 0.1 eV. The transitions between bands are smeared by 0.1 eV, and their lifetimes, which would smooth peaks and dips, are left out.", "A reflectance is a flat surface's at normal incidence, and the colour is that of its mirror reflection in daylight. They and ε are means over polarisations. The film is free-standing and has that mean ε, and the sunlight is AM1.5G. The sphere is far smaller than the wavelength, and a value for a range is a mean over photon energy. The dip is the lowest clear local minimum from 390 to 750 nm, and its place is only rough.", "The lowest plasmon is taken as the first energy at which ε₁ rises through zero with an ε₂ under 2, or under 5 if that zero is sharp. The strongest peak of energy loss can lie far higher."], "structure": {"cell": {"a": 4.423, "b": 11.119, "c": 14.041}, "sites": [["Sr", "4c", 0, 0.0021, 0.25], ["Sr", "8f", 0, 0.2831, 0.1085], ["Mg", "4a", 0, 0, 0], ["Rh", "4c", 0, 0.6892, 0.25], ["Rh", "8f", 0, 0.4293, 0.5895]], "relaxed_in": "r²SCAN", "starting_structure": "a calculated one from the Alexandria database"}, "values": {"unscreened_plasma_energy_of_free_electrons_eV": 2.41, "least_unscreened_plasma_energy_over_polarisations_eV": 1.8, "polarisation_of_plasmon_and_onset": "along a", "lowest_plasmon_eV": 6.8, "interband_onset_eV": null, "reflectance_percent": {"450 nm": 46, "550 nm": 51, "633 nm": 50, "650 nm": 51}, "permittivity_at_633_nm": {"ε1": 0.92, "ε2": 16}, "dip_in_reflectance": {"wavelength_nm": 430, "reflectance_percent": 45}, "interband_ε2": {"0.5 eV": 37, "0.75 eV": 35, "1 eV": 23, "1.25 eV": 22, "1.5 eV": 20, "2 eV": 16, "3 eV": 11, "5 eV": 3.6}, "colour_CIELAB": {"L*": 76, "a*": -1, "b*": 4, "C*": 4}, "sunlight_absorbed_by_an_opaque_piece_percent": 49, "daylight_through_a_10_nm_film_percent": 29, "width_of_hyperbolic_range_eV": 0.0, "absorption_of_a_small_sphere_in_water_um2_per_um3": {"400 to 700 nm": 19, "700 to 1350 nm": 5.8}, "mean_interband_ε2_from_800_to_2500_nm": 27}, "ground_state": {"method": "r²SCAN", "program": "dft", "energy_above_hull_meV_per_atom": 0, "magnetic_order": "none"}, "notes_on_the_results": {"notes": ["The free electrons' plasma energy is 2.41 eV (2.7 along a, 2.6 along b and 1.8 along c). The plasmon is given for light polarised along a, where the crystal conducts best. That polarisation's ε₁ first rises through zero at 0.75 eV, but with an ε₂ of 21 that is too damped to count as a plasmon. The lowest zero that is sharp, or has little loss, is the plasmon at 6.80 eV. By axis, the lowest plasmons are: 6.80 eV (a zero at 0.75 eV is too damped) along a, 7.77 eV (a zero at 0.48 eV is too damped) along b and 7.17 eV (a zero at 0.17 eV is too damped) along c.", "Up to 8 eV, the mean ε₂ of the transitions between bands has a local peak of 37 at 0.6 eV. For light polarised along a, the ε₂ of the transitions between bands is already over 1 at 0.3 eV, the lowest energy that is looked at, so no onset is given. A clear window, in which it stays under 1 just above the plasmon, is looked for only where the plasmon lies under 5 eV.", "At 633 nm, by axis, ε is 1.9 + 19i along a, 4.4 + 15i along b and −3.5 + 14i along c. Depending on the polarisation, it reflects 52% along a, 45% along b and 54% along c, a contrast of 9 points.", "The absorption of a small sphere of it in water has no strong, clear peak between 0.5 and 5 eV, but rises to 134 μm² per μm³ by 5 eV. The sphere's plasmon needs ε₁ near −3.5 and a small ε₂.", "From 1.17 eV to 3.56 eV, ε₁ is negative for one polarisation and positive for another, and that is the widest of several such stretches. But to count as hyperbolic it has to be larger in size than ε₂ in both, and no such range is 0.05 eV wide. Within that stretch it comes nearest at 1.52 eV, where ε is 9.4 + 19i along a, 5.9 + 16i along b and −8.0 + 22i along c."]}, "run_times": {"this_property": ["r²SCAN single point with independent-particle optics (14 atoms, 160 k-points, 40-point k-mesh for the optics, 249 bands, k·p interpolation between the k-points): 4.5 min on 4 vCPUs (AMD EPYC)."]}}